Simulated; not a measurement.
{"material": "amorphous SiO₂/largely crystalline HfO₂ with an oxide layer of 75% Gd and 25% In", "family": "dipole layers between amorphous silica and largely crystalline hafnia", "design": {"dopant": "Gd", "codopant": "In", "share": 25}, "added_cations_1e14_per_cm2": {"Gd": 5.44, "In": 1.81}, "method": "Learned potentials made this structure. NEP89 quenched the two films, and PET-MAD relaxed them, and then, with every mass set to 25 u, melted the middle of the stack at 5000 K, held it at 3200 K for 4.5 ps, cooled it to 1400 K in 9 ps and then to 100 K, and relaxed it. r²SCAN in VASP at 420 eV (PAW, Γ point, dipole correction) then relaxed it for up to 12 steps, towards 0.12 eV/Å. Atoms tagged 0 stayed where the potentials put them, and those tagged 2 moved as one body. A threshold shift is the vacuum step of a blank, which is the same stack with a layer of HfO₂, less this stack's. The learned potential is poor for open 4f shells, so it melted Y in place of Gd, and only the DFT relaxation tells the two apart. There Gd is trivalent, with its 4f electrons held in the core, so their levels are left out of the gap. Our DFT code has no PAW file of Eu, Gd or Yb with 4f in the core, so VASP calculated these cells. The undoped ones are our DFT code's.", "check_against_measurements": "This method missed its check: for six elements, differences between mean shifts were 0.32 V off, where 0.25 was allowed and predicting no change gives 0.44. That supports a large change's direction, and not its size. The other quantities are unchecked. Measured with Gd alone, in other stacks: about −0.35 V from a cap of unknown dose, though +0.11 V without the gate's silicon overlayer (Caraveo-Frescas et al., Applied Physics Letters, 2012). No measured shift was compared for In.", "limits": "There is no silicon channel, gate metal or fixed charge, and the layer was put at the interface by hand. The potentials have no explicit long-range electrostatics. PET-MAD's energies favour large dipoles more than r²SCAN's do, so it probably exaggerates differences between layers. The slab's free faces can set its gap. The melt's height is fixed by an assumed volume for each oxide, which the added thickness mostly repeats.", "note": "This is one small glass. Its step scatters from glass to glass by 0.6 to 1.2 V, depending on the layer, so only the mean of many is a prediction. A state's shares are of its weight inside VASP's PAW spheres, and another division would give other shares.", "zero_of_the_shifts": "The blank only adds HfO₂ to HfO₂, which should shift nothing, yet its vacuum step lies 0.26 ± 0.05 V from that of the stack with no layer, for an unknown cause. So the zero of these shifts is unsure by about that much, and those from the blank were mostly more negative than the measured ones.", "threshold_shift_of_all_cells_V": {"mean": -0.324, "standard_error": 0.075, "cells": 127, "mean_from_the_stack_with_no_layer": -0.064}, "r2SCAN": {"vacuum_step_hafnia_less_silica_eV": -0.463, "slab_gap_eV": 3.653, "highest_filled_state_shares": {"Si": 0.0, "O": 0.93, "Hf": 0.07, "Gd": 0.0, "In": 0.0}, "lowest_empty_state_shares": {"Si": 0.02, "O": 0.33, "Hf": 0.23, "Gd": 0.19, "In": 0.23}, "threshold_shift_V": -1.679, "largest_force_left_eV_per_angstrom": 0.077, "dopants": {"Gd": {"effective_coordination_number": 4.86, "oxygen_bond_angstrom": 2.275, "share_of_its_oxygens_on_Si": 0.48, "share_of_its_oxygens_on_Hf": 0.57}, "In": {"effective_coordination_number": 4.75, "oxygen_bond_angstrom": 2.139, "share_of_its_oxygens_on_Si": 0.3, "share_of_its_oxygens_on_Hf": 0.7}}, "Si_O_Si_bridges": 41, "oxygens_on_one_Si": 14, "O_O_bonds": 0}, "structure_from_the_learned_potentials": {"cell_angstrom": [10.5, 10.5, 29.0], "elements": "Si Si O O O Si O Si Si O O Si O O Si O O O O O O Si O O Si Si Si Si O O O Si O O O O Si O Si O O O O O Si O O O Si O O Si O Si O O Si O O O Si O Si O O O O O Si O Si O Hf O Hf O O O O O O O O O Hf Hf Hf Hf O O O O O O O Hf Hf Hf O O O O O Hf Hf O O O O Hf O Hf O O O Hf O Hf Hf O Hf O O Hf O O O O Hf Hf Hf O Hf O O O O O Hf O Hf O O O O Gd O Gd O O O O In O Gd O O O Gd O Gd In Gd O", "tags": "11010011101110000100101101000010011000100000001101111100010111110011101111111111112121212122211211222122222122221212212212121221212111212111122211111111111111111111", "positions_angstrom": [[9.65, 6.918, 11.623], [5.715, 7.542, 9.389], [6.332, 1.3, 5.073], [3.474, 3.441, 14.236], [5.314, 8.679, 8.281], [4.929, 1.329, 5.927], [3.846, 0.868, 12.307], [8.293, 4.547, 10.372], [1.6, 8.75, 12.476], [9.841, 3.925, 6.8], [5.885, 3.552, 13.257], [9.797, 7.384, 16.815], [1.289, 3.187, 11.38], [1.359, 10.039, 5.32], [8.41, 9.022, 7.267], [3.289, 8.158, 5.5], [5.456, 6.79, 6.296], [9.509, 5.718, 10.48], [3.045, 9.826, 7.513], [9.927, 9.384, 6.838], [4.487, 6.622, 9.894], [8.284, 3.799, 7.262], [2.25, 1.228, 10.072], [0.591, 7.646, 11.846], [10.483, 0.13, 5.965], [3.723, 7.13, 14.312], [7.74, 1.018, 5.848], [6.879, 6.454, 6.991], [4.402, 2.863, 6.007], [0.426, 1.409, 6.835], [10.246, 1.16, 10.76], [3.821, 6.833, 6.279], [3.861, 0.31, 5.237], [5.404, 1.285, 15.126], [8.525, 1.336, 12.982], [8.003, 7.577, 6.662], [0.567, 2.962, 7.226], [3.082, 6.84, 7.758], [0.932, 2.134, 10.183], [7.867, 2.301, 6.834], [8.279, 9.181, 8.859], [9.19, 0.723, 5.094], [6.716, 6.516, 8.61], [3.444, 5.372, 5.653], [4.472, 10.071, 8.286], [1.948, 3.514, 6.652], [0.094, 6.196, 16.097], [4.416, 10.466, 9.849], [2.856, 9.693, 5.883], [9.23, 6.198, 13.029], [8.601, 3.088, 11.119], [3.429, 5.794, 8.966], [6.394, 8.427, 10.569], [8.79, 1.504, 11.402], [8.104, 3.951, 8.854], [0.556, 2.949, 8.845], [3.469, 4.04, 6.602], [2.674, 7.964, 13.399], [7.447, 10.14, 6.629], [8.34, 6.778, 17.414], [4.429, 4.282, 13.183], [4.502, 5.889, 13.544], [2.198, 4.588, 11.432], [3.737, 4.104, 11.722], [3.98, 4.497, 8.107], [5.157, 0.792, 7.461], [2.242, 5.321, 9.969], [7.737, 0.291, 10.863], [3.247, 0.253, 10.919], [7.414, 4.981, 6.566], [7.825, 9.193, 10.402], [8.792, 8.302, 11.339], [7.667, 10.364, 19.953], [9.49, 2.715, 20.311], [7.535, 7.085, 19.561], [7.556, 8.916, 18.74], [2.63, 0.236, 19.554], [5.816, 2.842, 20.265], [2.463, 6.066, 18.922], [5.629, 6.27, 17.258], [4.562, 1.498, 17.706], [9.655, 0.034, 19.831], [2.362, 9.511, 23.918], [7.382, 1.4, 18.723], [2.36, 2.827, 22.393], [3.669, 6.323, 17.369], [5.859, 8.076, 22.398], [0.671, 7.033, 19.667], [4.11, 6.673, 21.912], [6.19, 9.994, 16.792], [9.361, 9.508, 23.923], [7.61, 9.195, 22.106], [2.359, 1.451, 23.865], [2.791, 1.166, 15.595], [4.712, 8.269, 14.954], [4.112, 0.162, 23.49], [4.029, 2.783, 16.132], [9.755, 2.716, 16.337], [2.36, 6.702, 23.868], [0.61, 9.195, 22.102], [0.613, 6.674, 21.911], [8.357, 3.436, 17.625], [0.61, 3.945, 22.1], [5.86, 2.828, 22.393], [7.611, 0.161, 23.491], [2.358, 4.26, 23.919], [7.608, 6.675, 21.912], [0.536, 2.328, 17.975], [4.109, 1.424, 21.909], [7.611, 5.411, 23.491], [0.613, 1.423, 21.907], [9.36, 2.827, 22.392], [9.291, 7.687, 20.337], [5.862, 4.256, 23.922], [5.751, 7.86, 20.277], [4.11, 5.411, 23.493], [7.612, 1.423, 21.908], [7.244, 5.032, 16.755], [0.611, 5.411, 23.49], [9.361, 6.698, 23.865], [0.673, 1.231, 19.768], [4.111, 3.945, 22.105], [10.463, 5.262, 19.244], [9.36, 8.077, 22.397], [3.182, 4.168, 17.27], [4.113, 9.198, 22.101], [9.36, 1.447, 23.861], [0.21, 8.008, 17.98], [2.361, 8.078, 22.395], [4.024, 8.953, 19.752], [0.611, 0.162, 23.489], [3.801, 8.402, 17.848], [4.202, 1.63, 19.728], [2.3, 8.178, 20.355], [5.86, 9.505, 23.927], [0.892, 9.985, 13.328], [9.361, 4.258, 23.92], [2.367, 2.745, 20.162], [6.738, 1.38, 16.786], [7.178, 9.669, 14.03], [7.736, 3.298, 19.584], [5.861, 1.445, 23.86], [7.611, 3.945, 22.103], [5.858, 6.696, 23.868], [8.635, 1.137, 15.927], [6.145, 0.908, 13.2], [1.615, 5.32, 12.698], [2.046, 1.686, 13.699], [8.727, 4.166, 15.218], [0.571, 2.896, 14.809], [2.424, 9.399, 11.235], [2.908, 6.469, 15.547], [1.577, 4.139, 18.747], [5.966, 3.405, 16.488], [4.102, 10.012, 16.296], [7.119, 5.179, 11.256], [6.976, 6.09, 15.012], [7.206, 5.148, 19.092], [6.894, 8.152, 15.773], [5.378, 10.5, 19.971], [9.233, 10.128, 14.29], [7.42, 5.022, 13.334], [0.226, 5.124, 14.326], [9.22, 8.49, 15.73]]}, "structure_after_r2SCAN": {"cell_angstrom": [10.5, 10.5, 29.0], "elements": "Si Si O O O Si O Si Si O O Si O O Si O O O O O O Si O O Si Si Si Si O O O Si O O O O Si O Si O O O O O Si O O O Si O O Si O Si O O Si O O O Si O Si O O O O O Si O Si O Hf O Hf O O O O O O O O O Hf Hf Hf Hf O O O O O O O Hf Hf Hf O O O O O Hf Hf O O O O Hf O Hf O O O Hf O Hf Hf O Hf O O Hf O O O O Hf Hf Hf O Hf O O O O O Hf O Hf O O O O Gd O Gd O O O O In O Gd O O O Gd O Gd In Gd O", "tags": "11010011101110000100101101000010011000100000001101111100010111110011101111111111112121212122211211222122222122221212212212121221212111212111122211111111111111111111", "positions_angstrom": [[9.634, 6.863, 11.596], [5.706, 7.533, 9.39], [6.332, 1.3, 5.073], [3.392, 3.316, 14.078], [5.314, 8.679, 8.281], [4.929, 1.329, 5.927], [3.768, 0.78, 12.269], [8.268, 4.521, 10.373], [1.594, 8.656, 12.337], [9.841, 3.925, 6.8], [5.85, 3.405, 13.142], [9.64, 7.17, 16.76], [1.245, 3.175, 11.363], [1.359, 10.039, 5.32], [8.41, 9.022, 7.267], [3.289, 8.158, 5.5], [5.456, 6.79, 6.296], [9.476, 5.686, 10.442], [3.045, 9.826, 7.513], [9.927, 9.384, 6.838], [4.477, 6.612, 9.892], [8.284, 3.799, 7.262], [2.224, 1.211, 10.044], [0.591, 7.562, 11.693], [10.483, 0.13, 5.965], [3.639, 6.956, 14.174], [7.74, 1.018, 5.848], [6.879, 6.454, 6.991], [4.402, 2.863, 6.007], [0.426, 1.409, 6.835], [10.229, 1.144, 10.743], [3.821, 6.833, 6.279], [3.861, 0.31, 5.237], [5.25, 1.149, 15.012], [8.527, 1.264, 12.96], [8.003, 7.577, 6.662], [0.567, 2.962, 7.226], [3.082, 6.84, 7.758], [0.909, 2.116, 10.169], [7.867, 2.301, 6.834], [8.279, 9.181, 8.859], [9.19, 0.723, 5.094], [6.716, 6.516, 8.61], [3.444, 5.372, 5.653], [4.472, 10.071, 8.286], [1.948, 3.514, 6.652], [-0.016, 6.002, 16.07], [4.423, 10.482, 9.836], [2.856, 9.693, 5.883], [9.259, 6.133, 13.006], [8.577, 3.059, 11.114], [3.419, 5.79, 8.961], [6.386, 8.412, 10.569], [8.769, 1.476, 11.393], [8.104, 3.951, 8.854], [0.556, 2.949, 8.845], [3.469, 4.04, 6.602], [2.691, 7.895, 13.244], [7.447, 10.14, 6.629], [8.198, 6.509, 17.335], [4.399, 4.14, 13.057], [4.461, 5.749, 13.406], [2.201, 4.55, 11.362], [3.727, 3.998, 11.575], [3.98, 4.497, 8.107], [5.157, 0.792, 7.461], [2.204, 5.302, 9.91], [7.726, 0.268, 10.828], [3.209, 0.203, 10.863], [7.414, 4.981, 6.566], [7.822, 9.167, 10.405], [8.777, 8.273, 11.36], [7.394, 10.04, 19.767], [9.257, 2.418, 20.137], [7.301, 6.789, 19.413], [7.292, 8.604, 18.52], [2.425, -0.056, 19.364], [5.578, 2.547, 20.106], [2.269, 5.824, 18.739], [5.424, 6.032, 17.208], [4.349, 1.36, 17.568], [9.386, -0.236, 19.668], [2.124, 9.187, 23.736], [7.153, 1.11, 18.6], [2.122, 2.503, 22.211], [3.458, 6.118, 17.193], [5.621, 7.752, 22.216], [0.458, 6.731, 19.537], [3.872, 6.348, 21.73], [5.995, 9.904, 16.685], [9.123, 9.183, 23.741], [7.371, 8.87, 21.924], [2.121, 1.127, 23.683], [2.63, 1.021, 15.43], [4.596, 8.04, 14.934], [3.874, -0.162, 23.308], [3.859, 2.6, 15.967], [9.559, 2.548, 16.189], [2.122, 6.377, 23.686], [0.372, 8.87, 21.92], [0.375, 6.349, 21.729], [8.06, 3.104, 17.455], [0.372, 3.62, 21.918], [5.622, 2.504, 22.211], [7.373, -0.164, 23.309], [2.12, 3.935, 23.737], [7.37, 6.35, 21.73], [0.296, 2.068, 17.812], [3.871, 1.099, 21.727], [7.372, 5.087, 23.309], [0.374, 1.098, 21.725], [9.122, 2.503, 22.21], [9.052, 7.388, 20.165], [5.623, 3.932, 23.74], [5.529, 7.592, 20.118], [3.872, 5.087, 23.312], [7.373, 1.099, 21.726], [7.04, 4.825, 16.665], [0.373, 5.086, 23.308], [9.122, 6.374, 23.684], [0.391, 0.957, 19.594], [3.872, 3.621, 21.923], [10.273, 4.981, 19.035], [9.122, 7.753, 22.215], [2.938, 3.982, 17.033], [3.875, 8.873, 21.919], [9.122, 1.123, 23.679], [0.037, 7.815, 17.923], [2.123, 7.753, 22.214], [3.78, 8.678, 19.607], [0.373, -0.162, 23.307], [3.588, 8.146, 17.704], [3.963, 1.34, 19.564], [2.07, 7.878, 20.195], [5.622, 9.181, 23.745], [0.848, 9.854, 13.194], [9.123, 3.933, 23.738], [2.136, 2.449, 19.995], [6.585, 1.279, 16.658], [7.05, 9.536, 13.934], [7.49, 2.993, 19.451], [5.623, 1.121, 23.678], [7.373, 3.621, 21.921], [5.619, 6.372, 23.686], [8.464, 0.966, 15.779], [6.054, 0.831, 13.092], [1.681, 5.325, 12.623], [1.865, 1.54, 13.536], [8.586, 4.025, 15.115], [0.428, 2.746, 14.715], [2.394, 9.331, 11.09], [2.73, 6.241, 15.326], [1.411, 3.868, 18.568], [5.765, 3.249, 16.334], [3.905, 9.836, 16.194], [7.095, 5.152, 11.261], [6.812, 5.93, 14.978], [7.028, 4.853, 18.954], [6.761, 8.014, 15.822], [5.141, 10.215, 19.778], [9.116, 9.907, 14.187], [7.413, 4.903, 13.33], [0.314, 4.996, 14.282], [9.086, 8.289, 15.683]]}, "run_times": ["melt and quench of 2 cells with the learned potential PET-MAD, 64 runs (164 atoms): 2,525 to 8,018 s each on 4 vCPUs (AMD EPYC, Intel Xeon).", "r²SCAN relaxation in VASP, 128 runs (164 atoms): 1,011 to 12,956 s each on 16 vCPUs (AMD EPYC, Intel Xeon).", "HSE06 single point in VASP, 4 runs (164 atoms): 1,352 to 2,880 s each on 16 vCPUs (AMD EPYC)."]}